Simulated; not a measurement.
{"formula": "Y2Rh", "space_group": "C2/m", "property": "plasma frequency and Fermi velocity", "method": {"name": "r²SCAN", "program": "The DFT code and BoltzTraP2 26.3.1", "known_error": "In our tests on 28 metals, its plasma frequencies missed the measured ones by 13% in the median and were mostly too high, most of all in the magnets Fe and FeSn, at 1.7 and 2.6 times the measured."}, "notes": ["BoltzTraP2 interpolated the bands from 2770 irreducible k-points. The sums over the Fermi surface are at 300 K, without spin–orbit coupling. The plasma frequency is Drude's, unscreened. All electrons are taken to have one mean free path λ, which isn't calculated. Correlations that make electrons heavier are left out.", "These are the figures of the magnetic order that is given, and can change much with that order."], "caution": "The crystal's structure or ground state is in some doubt; see the notes after the results.", "structure": {"cell": {"a": 12.066, "b": 3.775, "c": 8.157, "beta": 124.33}, "sites": [["Y", "4i", 0.0809, 0, 0.3825], ["Y", "4i", 0.3285, 0, 0.9174], ["Rh", "4i", 0.3704, 0, 0.306]], "relaxed_in": "r²SCAN", "starting_structure": "a calculated one from the Alexandria database"}, "values": {"plasma_frequency_eV": 2.89, "rms_fermi_velocity_1e5_m_per_s": 3.05, "resistivity_times_mean_free_path_1e-16_ohm_m2": 19.5, "lowest_plasma_frequency_eV": 2.34, "highest_plasma_frequency_eV": 3.14, "resistivity_times_mean_free_path_along_best_axis_1e-16_ohm_m2": 16.8, "resistivity_times_mean_free_path_along_worst_axis_1e-16_ohm_m2": 26.7, "spin_polarisation_of_current_percent": 1}, "ground_state": {"method": "r²SCAN", "program": "dft", "energy_above_hull_meV_per_atom": 34, "magnetic_order": "ferromagnetic", "kind_of_order_is_decided_in_this_method": false}, "notes_on_the_results": {"notes": ["The plasma frequency is 3.14 eV at 14° from [101], 3.12 along b and 2.34 at 12° from [10−1], with a root mean square of 2.89.", "The resistivity times λ is 16.8 × 10⁻¹⁶ Ω m² along b, 17.7 at 18° from [101] and 26.7 at 8° from [10−1], with a harmonic mean of 19.5.", "The mean plasma frequency is 2.05 eV for the majority spin and 2.04 eV for the minority spin, which add in squares. In these sums the two spins have 0.45 and 0.43 states per eV and atom, with root-mean-square velocities of 3.03 and 3.08 × 10⁵ m/s. With one relaxation time, the current's spin polarisation is 1%, in favour of the majority spin.", "The remaining notes are on the crystal's structure and ground state.", "The magnetic order is undecided, since a rougher run with opposed spins, which are slight within the atomic spheres, ended near or below parallel spins and wasn't followed up. DFT often gives a metal weak moments that the real one lacks, so this one's may not be real."]}, "run_times": {"this_property": ["r²SCAN single point with band energies, 9 runs (6 atoms, 648 k-points, spin-polarised): from 23 s (bands at 137 k-points) to 41 s (bands at 924 k-points) on 16 vCPUs (AMD EPYC), summing to 4.6 min.", "BoltzTraP2, band interpolation and Boltzmann transport, 4 runs (6 atoms, 11 bands): from 4 s (137 irreducible k-points) to 41 s (2,770 irreducible k-points) on 4 vCPUs (AMD EPYC), summing to 55 s.", "Together these used 78 vCPU-minutes."]}}